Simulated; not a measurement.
{"formula": "Fe2V3O8", "space_group": "Cmc2_1", "property": "electric field gradients and quadrupole couplings", "method": {"name": "r²SCAN+U (U = 2.5 eV on Fe and 1 eV on V)", "program": "dft", "known_error": "In our tests on 74 crystals, none a known magnet or with a U, 83 quadrupole couplings lay typically 10% from the measured ones, but small ones can be far off, and in four salts with nearly degenerate d orbitals Fe's Mössbauer splittings were mostly 1.6 to 3 times too large."}, "notes": ["The gradients are for atoms at rest. Vzz is the tensor's principal value of largest size. A coupling is the size of eQVzz/h, for the isotope's tabulated quadrupole moment Q (Stone, IAEA, INDC(NDS)-0833, 2021). A site's number counts its element's sites in the structure's order.", "The gradients are those of the magnetic state, whose order, uneven filling of the orbitals or slight distortion can give a site a gradient or an asymmetry that the structure's symmetry forbids. Where it makes a site's atoms differ, the largest is given. An NQR line leaves out the hyperfine field of that order, which would split it.", "The remaining notes are on the crystal's structure and ground state.", "In our tests on oxides, the gap in r²SCAN with a U missed measured ones by 0.5 eV on average, and was about as often too wide as too narrow.", "r²SCAN+U can choose the wrong magnetic order, or give one to a crystal that really has none.", "With a U, an order of the d orbitals can distort a crystal far more than it really does."], "caution": "Some of these results are doubtful; see the notes after them.", "structure": {"cell": {"a": 5.958, "b": 9.959, "c": 9.265}, "sites": [["Fe", "4a", 0, 0.1669, 0], ["Fe", "4a", 0, 0.172, 0.3951], ["V", "4a", 0, 0.3468, 0.7209], ["V", "8b", 0.2454, 0.4212, 0.2095], ["O", "4a", 0, 0.0125, 0.8426], ["O", "4a", 0, 0.1741, 0.6021], ["O", "4a", 0, 0.3302, 0.1176], ["O", "4a", 0, 0.494, 0.8291], ["O", "8b", 0.224, 0.2438, 0.8444], ["O", "8b", 0.2498, 0.0827, 0.1063]], "relaxed_in": "r²SCAN+U (U = 2.5 eV on Fe and 1 eV on V)", "starting_structure": "a calculated one from the Materials Project"}, "values": {"sites": {"Fe1": {"Vzz_1e21_V_per_m2": -1.04, "asymmetry": 0.76}, "Fe2": {"Vzz_1e21_V_per_m2": 3.68, "asymmetry": 0.55}, "V1": {"Vzz_1e21_V_per_m2": 3.7, "asymmetry": 0.01, "Vzz_axis": "towards a neighbouring O", "isotope": "51V", "quadrupole_coupling_size_MHz": 4.66, "highest_NQR_line_MHz": 0.998}, "V2": {"Vzz_1e21_V_per_m2": -6.24, "asymmetry": 0.68, "Vzz_axis": "at 81° to its shortest bond (to O)", "isotope": "51V", "quadrupole_coupling_size_MHz": 7.85, "highest_NQR_line_MHz": 1.6}, "O1": {"Vzz_1e21_V_per_m2": 2.34, "asymmetry": 0.41, "isotope": "17O", "quadrupole_coupling_size_MHz": 1.45, "highest_NQR_line_MHz": 0.422}, "O2": {"Vzz_1e21_V_per_m2": 2.32, "asymmetry": 0.37, "isotope": "17O", "quadrupole_coupling_size_MHz": 1.44, "highest_NQR_line_MHz": 0.42}, "O3": {"Vzz_1e21_V_per_m2": 2.55, "asymmetry": 0.89, "isotope": "17O", "quadrupole_coupling_size_MHz": 1.58, "highest_NQR_line_MHz": 0.425}, "O4": {"Vzz_1e21_V_per_m2": -2.75, "asymmetry": 0.13, "isotope": "17O", "quadrupole_coupling_size_MHz": 1.7, "highest_NQR_line_MHz": 0.51}, "O5": {"Vzz_1e21_V_per_m2": 2.28, "asymmetry": 0.31, "isotope": "17O", "quadrupole_coupling_size_MHz": 1.41, "highest_NQR_line_MHz": 0.416}, "O6": {"Vzz_1e21_V_per_m2": -3.57, "asymmetry": 0.76, "isotope": "17O", "quadrupole_coupling_size_MHz": 2.21, "highest_NQR_line_MHz": 0.608}}}, "ground_state": {"method": "r²SCAN+U", "program": "dft", "energy_above_hull_meV_per_atom": 20, "magnetic_order": "antiferromagnetic"}, "notes_on_the_results": {"notes": ["By Löwdin's projections, V1's d orbitals hold 3.23 electrons, and dxy + dx²−y² − (dxz + dyz)/2 − dz² is +0.45, with z along the axis of Vzz; V2's d orbitals hold 3.29 electrons, and dxy + dx²−y² − (dxz + dyz)/2 − dz² is −0.51, with z along the axis of Vzz. These counts move charge from anions to cations, so they compare only between sites with like neighbours, and to about 0.03 electron. A positive imbalance makes Vzz more positive, but uneven p orbitals, which aren't counted, often outweigh it.", "Where the asymmetry is near 1, Vzz's sign and axis say little.", "The remaining notes are on the crystal's structure and ground state.", "The crystal's relaxation began in space group P6_3mc with 26 atoms in the primitive cell, and didn't keep that symmetry.", "The electrons with a U may settle in several states, and this is the lowest that a search found in this cell."]}, "run_times": {"this_property": ["r²SCAN+U single point with electric field gradients (26 atoms, 144 k-points, spin-polarised): 83 s on 16 vCPUs (AMD EPYC).", "r²SCAN+U single point (26 atoms, 144 k-points, spin-polarised): 1.7 min on 16 vCPUs (AMD EPYC).", "Together these used 49 vCPU-minutes."]}}